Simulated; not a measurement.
{"formula": "La3Pt8Sb", "space_group": "R3m", "property": "plasma frequency and Fermi velocity", "method": {"name": "r²SCAN", "program": "The DFT code and BoltzTraP2 26.3.1", "known_error": "In our tests on 28 metals, its plasma frequencies missed the measured ones by 13% in the median and were mostly too high, most of all in the magnets Fe and FeSn, at 1.7 and 2.6 times the measured."}, "notes": ["BoltzTraP2 interpolated the bands from 266 irreducible k-points. The sums over the Fermi surface are at 300 K, without spin–orbit coupling. The plasma frequency is Drude's, unscreened. All electrons are taken to have one mean free path λ, which isn't calculated. Correlations that make electrons heavier are left out."], "structure": {"cell": {"a": 5.577, "c": 26.964}, "sites": [["La", "3a", 0, 0, 0], ["La", "3a", 0, 0, 0.133], ["La", "3a", 0, 0, 0.5272], ["Pt", "3a", 0, 0, 0.3208], ["Pt", "3a", 0, 0, 0.8238], ["Pt", "9b", 0.1613, 0.8387, 0.41], ["Pt", "9b", 0.1694, 0.8306, 0.904], ["Sb", "3a", 0, 0, 0.6645]], "relaxed_in": "r²SCAN", "starting_structure": "a calculated one from the Alexandria database"}, "values": {"plasma_frequency_eV": 2.38, "rms_fermi_velocity_1e5_m_per_s": 2.97, "resistivity_times_mean_free_path_1e-16_ohm_m2": 28.1, "lowest_plasma_frequency_eV": 2.17, "highest_plasma_frequency_eV": 2.48, "resistivity_times_mean_free_path_along_best_axis_1e-16_ohm_m2": 25.4, "resistivity_times_mean_free_path_along_worst_axis_1e-16_ohm_m2": 35.7}, "ground_state": {"method": "r²SCAN", "program": "dft", "energy_above_hull_meV_per_atom": 63, "magnetic_order": "none"}, "notes_on_the_results": {"notes": ["The plasma frequency is 2.48 eV in the ab plane and 2.17 along c, with a root mean square of 2.38. On their own k-mesh, these sums have 0.49 states per eV and atom at the Fermi level.", "The resistivity times λ is 25.4 × 10⁻¹⁶ Ω m² in the ab plane and 35.7 along c, with a harmonic mean of 28.1."]}, "run_times": {"this_property": ["r²SCAN single point with band energies (12 atoms, 196 k-points, bands at 42 k-points): 35 s on 4 vCPUs (AMD EPYC).", "r²SCAN single point with band energies, 4 runs (12 atoms, 196 k-points): from 19 s (bands at 98 k-points) to 75 s (bands at 320 k-points) on 16 vCPUs, summing to 2.8 min.", "BoltzTraP2, band interpolation and Boltzmann transport, 3 runs (12 atoms, 8 bands): from 3 s (42 irreducible k-points) to 3 s (266 irreducible k-points) on 4 vCPUs (AMD EPYC), summing to 9 s.", "Together these used 47 vCPU-minutes."]}}